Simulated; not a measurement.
{"title": "The binding of Ti–C pairs in fcc-Co", "host": {"structure": "face-centred cubic", "space_group": "Fm-3m (225)", "sites_in_the_supercell": 108, "its_shortest_side_Å": 10.5}, "method": "Plane-wave PAW DFT in VASP 6.6.1, at 0 K and with no zero-point energy, in one periodic supercell of the ideal crystal. The learned potential PET-MAD proposed starts, and r²SCAN relaxed them. PBEsol and RPBE are single points on those structures, scaled to each one's own volume, and might themselves prefer others. All three share r²SCAN's corrections for a denser k-mesh and for elastic images. Relaxations were at a fixed lattice, at 420 eV on a 2×2×2 shifted mesh. The pairs' began shaken, and any symmetry that they nearly ended with was then made exact. The guests' values are from final single points at 500 eV, on a 4×4×4 shifted mesh, with Gaussian smearing of 0.2 eV extrapolated to none. The denser mesh is 6×6×6 shifted, with r²SCAN's density held, so VASP warns of its stress and forces, which aren't used. The potential relaxed 33 placings of the pair, and r²SCAN 3 of those: the nearest few, and the potential's lowest. So a lower form, or a bound one further apart, can have been missed. Sites are compared without the correction for images, with a replaced atom going to the bulk. The host is ferromagnetic, and a negative moment is opposed to it. Alone, Ti started with a moment each way. In a pair, each moment started the way that was lower alone.", "definitions": "A binding energy is the total energy of the two lone guests' cells, less that of the pair's cell and the perfect one, so it's positive where they attract. It's corrected for each cell's elastic energy with its periodic images, by point dipoles in an anisotropic continuum, from r²SCAN's stresses and stiffness in all three methods. Each guest is on the site that r²SCAN found lowest for it alone, of those listed as tried, and may shift in a pair. Only the lowest place of each sort is given, and another, such as a second kind of void, can lie within 0.03 eV. The host lacks only the atoms that the guests replace. No further vacancy, antisite or third guest takes part, and nothing precipitates, though any of those may lie far lower. Spins are collinear, with no spin–orbit coupling. A relaxation volume is that by which the free crystal would swell, and a moment is that in the atom's own sphere. A guest's neighbours are the host's atoms up to 0.35 Å beyond its nearest. A lone guest's offset of under 0.1 Å from its site may only be left from a shaken start.", "lab_check": "Pairs of a substitutional and an interstitial guest missed our mark against measurements. For O with Ti, V and Ta in Nb, r²SCAN binds too weakly by 0.19, 0.14 and 0.24 eV (27, 25 and 80%), so its mean error is 37% of their mean binding, where the mark was 30%. The signs and the order are right. Those measurements (Lauf and Altstetter, Acta Metall. 27, 1979) rest on a model of trapping in alloys of a few per cent. No other host, and no interstitial but O, was checked.", "known_errors": "The cell's size is probably the largest error. Going from 108 to 256 atoms moved r²SCAN's binding energy of the closest pair by 0.004 eV (2%) for Al–Al in Cu and 0.005 (10%) for Cu–Cu in Al, but by 0.08 (48%) for Ti–O in Al, whose greatest fell by 0.06 (60%). So one of under about 0.1 eV may be the cell's, even where the methods agree. Relaxing at the coarser settings can leave 0.02 eV, which is 20% of a weak binding of 0.1 eV. In five cases, denser meshes moved r²SCAN's by up to 0.024 eV (at most 14% of a case's largest), and the other two methods', with the shared correction, by up to 0.04 (at most 42%). In two, a higher cutoff with harder datasets moved them by up to 0.008 eV (5%). Those tests moved a lone guest's relaxation volume by up to 1.3 Å³ (20%). A harder search with the same potential, from another seed, found no lower pair in 6 of 6 cases. All these tests were in Al or Cu, but for one of the self-consistent mesh in Mo. Halving the smearing moves a binding energy by 0.005 eV on average (5% of a weak one), and by up to 0.025. No second code has repeated these values.", "host's_volume_per_atom_Å³": {"r²SCAN": 10.84, "PBEsol": 10.37, "RPBE": 11.2}, "lone_guests_in_r²SCAN": {"Ti": {"site": "in place of Co", "neighbours_Å": "12 Co at 2.54", "off_its_site_Å": 0.0, "Bader_charge": 1.32, "moment_μB": -0.73, "relaxation_volume_Å³": 4.5, "principal_elastic_dipoles_eV": [5.8, 5.8, 5.8]}, "C": {"site": "between the sites", "other_sites_tried_eV_above_it": {"off-centre in a vacancy of Co": 1.35}, "neighbours_Å": "6 Co at 1.86", "Bader_charge": -0.96, "moment_μB": -0.15, "relaxation_volume_Å³": 4.8, "principal_elastic_dipoles_eV": [6.2, 6.2, 6.2]}}, "pairs": [{"distance_Å": 2.05, "binding_energy_eV": {"r²SCAN": 0.304, "PBEsol": -0.187, "RPBE": -0.058}, "of_which_the_corrections_eV": {"for_images": 0.017, "to_the_densest_mesh": -0.008}, "r²SCAN": {"shared_neighbours": 4, "change_in_relaxation_volume_Å³": 1.2, "host's_largest_move_Å": 0.2, "Ti": {"neighbours_Å": "4 Co at 2.48, 4 Co at 2.56, 4 Co at 2.68", "off_its_site_Å": 0.14, "Bader_charge": 1.38, "moment_μB": -0.41}, "C": {"neighbours_Å": "1 Co at 1.80, 4 Co at 1.88", "Bader_charge": -1.1, "moment_μB": -0.09}}}, {"distance_Å": 3.05, "binding_energy_eV": {"r²SCAN": 0.195, "PBEsol": 0.121, "RPBE": 0.127}, "of_which_the_corrections_eV": {"for_images": 0.009, "to_the_densest_mesh": -0.004}, "r²SCAN": {"shared_neighbours": 3, "change_in_relaxation_volume_Å³": -0.2, "host's_largest_move_Å": 0.11, "Ti": {"neighbours_Å": "3 Co at 2.53, 3 Co at 2.54, 6 Co at 2.55", "off_its_site_Å": 0.02, "Bader_charge": 1.34, "moment_μB": -0.69}, "C": {"neighbours_Å": "3 Co at 1.86, 3 Co at 1.87", "Bader_charge": -0.96, "moment_μB": -0.14}}}, {"distance_Å": 3.92, "binding_energy_eV": {"r²SCAN": 0.025, "PBEsol": -0.04, "RPBE": -0.02}, "of_which_the_corrections_eV": {"for_images": 0.01, "to_the_densest_mesh": -0.007}, "r²SCAN": {"shared_neighbours": 1, "change_in_relaxation_volume_Å³": 0.2, "host's_largest_move_Å": 0.12, "Ti": {"neighbours_Å": "1 Co at 2.46, 5 Co at 2.54, 4 Co at 2.55, 2 Co at 2.56", "off_its_site_Å": 0.01, "Bader_charge": 1.32, "moment_μB": -0.71}, "C": {"neighbours_Å": "1 Co at 1.85, 3 Co at 1.86, 2 Co at 1.87", "Bader_charge": -0.96, "moment_μB": -0.15}}}], "greatest_binding_energy_of_these_eV": {"r²SCAN": 0.304, "PBEsol": 0.121, "RPBE": 0.127}, "the_methods'_agreement": {"the_closest_form": "attracts in r²SCAN; repels in PBEsol and RPBE", "each_method's_lowest_form": "attracts in r²SCAN, PBEsol and RPBE", "methods_that_prefer_another_form_than_r²SCAN's_by_over_0.02_eV": ["PBEsol", "RPBE"]}, "pairing_constant": {"about": "The number of pairs over the product of the lone guests' numbers, all three counted per host atom, in a dilute solution at equilibrium. It's summed over the listed forms that bind, each by its number of orientations, and has no vibrational or magnetic entropy, so it's good only to an order of magnitude at best. It's less sure where a lone guest rattles on its site, as F does in Cu, whose 24 orientations could as well count as one. The guests may not move fast enough to reach it.", "log10_at_100_°C": {"r²SCAN": 4.9, "PBEsol": 2.5, "RPBE": 2.6}, "log10_at_400_°C": {"r²SCAN": 3.1, "PBEsol": 1.8, "RPBE": 1.9}}, "atoms_near_r²SCAN's_lowest_pair_Å": "Ti 0.00 0.00 0.00; C 0.00 2.05 0.00; Co 0.00 3.86 0.00; Co -1.87 1.92 0.00; Co 0.00 1.92 1.87; Co 1.87 1.92 0.00; Co 0.00 1.92 -1.87; Co -1.83 -1.68 0.00; Co 0.00 -1.68 1.83; Co 1.83 -1.68 0.00; Co 0.00 -1.68 -1.83; Co -1.81 0.12 1.81; Co 1.81 0.12 1.81; Co -1.81 0.12 -1.81; Co 1.81 0.12 -1.81; Co -1.77 3.68 1.77; Co 1.77 3.68 1.77; Co -1.77 3.68 -1.77; Co 1.77 3.68 -1.77; Co 0.00 -3.34 0.00", "doubts": ["r²SCAN overstates cobalt's moment, which may shift these energies. In this host it often binds close pairs with C or N far more strongly than the other two methods, by enough to change the sign."], "run_times": ["a reference's energy against its size, by r²SCAN in VASP (1 atoms): 170 s on 32 vCPUs (AMD EPYC).", "a reference's energy against its size, by PBEsol in VASP (1 atoms): 71 s on 32 vCPUs (AMD EPYC).", "a reference's energy against its size, by RPBE in VASP (1 atoms): 87 s on 32 vCPUs (AMD EPYC).", "a relaxation by r²SCAN at the quick settings, in VASP, 10 runs (108 to 109 atoms): 1,500 to 13,308 s each on 32 vCPUs (AMD EPYC, Intel Xeon).", "the strained host, for its stiffness, by r²SCAN in VASP, 6 runs (1 atoms): 1,172 to 3,256 s each on 32 vCPUs (AMD EPYC).", "tests of the perfect cell for a distortion and a moment, by r²SCAN in VASP (108 atoms): 7,159 s on 32 vCPUs (AMD EPYC).", "a single point by r²SCAN at the final settings, and on a denser mesh with its density held, in VASP, 8 runs (108 to 109 atoms): 2,373 to 28,510 s each on 32 vCPUs (AMD EPYC, Intel Xeon).", "a search with the learned potential PET-MAD, 6 runs: 54 to 110 s each on 8 vCPUs (AMD EPYC).", "a single point by PBEsol at the final settings, in VASP, 6 runs (108 to 109 atoms): 699 to 6,016 s each on 32 vCPUs (AMD EPYC, Intel Xeon).", "a single point by RPBE at the final settings, in VASP, 6 runs (108 to 109 atoms): 749 to 4,689 s each on 32 vCPUs (AMD EPYC, Intel Xeon)."]}